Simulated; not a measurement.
{"formula": "Rb2CaMgSb2", "space_group": "P-4m2", "property": "band gap", "method": {"name": "HSE06, without phonons or spin–orbit coupling, but for the values that name the coupling", "program": "dft", "known_error": "In our tests on 150 semiconductors to which it gave 1 to 4 eV, HSE06 missed the measured gap by 0.3 eV on average, and was up to about 1 eV too narrow in ionic ones."}, "notes": ["The change that spin–orbit coupling makes to the gap is from HSE06 made self-consistent with it.", "In our tests on 16 gaps under 4 eV, HSE06 with the coupling was 0.2 eV narrower than measured on average, and it can be 1 eV narrower in an ionic crystal."], "values": {"band_gap_eV": 1.84, "gap_type": "indirect", "valence_top_at": "Z", "conduction_bottom_at": "Γ", "least_direct_gap_eV": 1.9, "least_direct_gap_at": "Γ", "band_gap_with_spin_orbit_eV": 1.66, "least_direct_gap_with_spin_orbit_eV": 1.72}, "structure": {"cell": {"a": 5.09, "c": 8.496}, "sites": [["Rb", "2g", 0, 0.5, 0.3589], ["Ca", "1a", 0, 0, 0], ["Mg", "1b", 0.5, 0.5, 0], ["Sb", "2g", 0, 0.5, 0.8025]], "relaxed_in": "r²SCAN+rVV10", "starting_structure": "a calculated one from the Open Quantum Materials Database"}, "ground_state": {"method": "r²SCAN+rVV10", "program": "dft", "energy_above_hull_meV_per_atom": 6, "band_gap_eV": 1.66, "band_gap_with_spin_orbit_eV": 1.5, "magnetic_order": "none"}, "run_times": {"this_property": ["HSE06 single point with band energies, 2 runs (6 atoms): 6 s (18 k-points, bands at 1 k-point) and 30 s (75 k-points, bands at 8 k-points) on 16 vCPUs (Intel Xeon).", "HSE06+SOC single point with band energies (6 atoms, 18 k-points, bands at 1 k-point): 16 s on 16 vCPUs (AMD EPYC).", "Together these used 14 vCPU-minutes."]}}